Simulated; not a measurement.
{"formula": "CaMgAuIn", "space_group": "C2/m", "property": "orbital make-up of the electronic states", "method": {"name": "r²SCAN, with Löwdin's projections of the states", "program": "our DFT code", "known_error": "In our tests on 61 crystals, our DFT code and VASP agreed within 0.05 eV on a centre and 1 point on a share nine times in ten, but another choice of orbitals often changes a share by 10 to 60% of itself, and typically moves a centre by 0.1 eV, or by 0.3 for an early metal's d and 0.7 for a metal's p."}, "notes": ["Our DFT code projects the states on free atoms' orbitals, made orthogonal by Löwdin's method, and our own script averages over energy, so counts and shares are approximate.", "A shell's centre is the mean energy of the middle 80% of its filled states, over all its element's atoms, and its marks are the means around their 10% and 90% points. Its count includes its share of the bonds, so a formally empty shell has one too.", "Energies are from the Fermi level, and states are counted down to −12 eV, or −17 for In 5s and In 5p. A shell may have gaps between its marks, so its centre is a mean and needn't be a level. Weight in a distant band can pull a mark far out, and the centre too.", "Densities of states are of both spins, and are converged to about 5%, except beside narrow peaks and in dips. Those at the Fermi level are averaged over about 0.1 eV, so beside a steep edge they take in its tail.", "The rest of the states lies in shells that aren't named, such as most elements' outer s, or in no orbital, as between the atoms. Most metals' empty p shells aren't projected on, so their neighbours' counts and shares take in part of that weight.", "The empty d shell of Ca is projected on for the shares, and not for the counts.", "The d shell of Ca is wide enough to take in part of the neighbours' states, so its weight at the Fermi level can be too high.", "These states are calculated without spin–orbit coupling, which would split Au 5d and In 5p."], "values": {"filled_shells": {"Au 5d": {"electrons_per_atom": 9.7, "centre_eV": -5.07, "lower_mark_eV": -5.6, "upper_mark_eV": -4.4}, "In 5s": {"electrons_per_atom": 1.4, "centre_eV": -5.49, "lower_mark_eV": -8.3, "upper_mark_eV": -1.5}, "In 5p": {"electrons_per_atom": 2.7, "centre_eV": -2.63, "lower_mark_eV": -6.4, "upper_mark_eV": -0.4}}, "states_at_the_fermi_level_per_eV_per_atom": 0.41, "mean_states_per_eV_per_atom_in_ranges_from_the_fermi_level": {"−1.5 to 0 eV": 0.42, "−0.3 to 0 eV": 0.45, "0 to 0.3 eV": 0.4, "0 to 1.5 eV": 0.33}, "shares_at_the_fermi_level_percent": {"In 5p": 32, "Ca 3d": 25, "In 5s": 3, "Au 5d": 3, "the rest": 36}, "states_at_the_fermi_level_per_eV_per_atom_of_its_element": {"Ca 3d": 0.41, "Au 5d": 0.051, "In 5s": 0.051, "In 5p": 0.52}}, "structure": {"cell": {"a": 10.522, "b": 4.524, "c": 7.994, "beta": 91.19}, "sites": [["Ca", "4i", 0.0629, 0, 0.2552], ["Mg", "4i", 0.3455, 0, 0.0586], ["Au", "4i", 0.2251, 0, 0.7545], ["In", "4i", 0.3578, 0, 0.4451]], "relaxed_in": "r²SCAN", "starting_structure": "a calculated one from the Open Quantum Materials Database"}, "ground_state": {"method": "r²SCAN", "program": "our DFT code", "energy_above_hull_meV_per_atom": 40, "magnetic_order": "none"}, "notes_on_the_results": {"notes": ["Within 1.5 eV of the Fermi level the density of states, per eV and atom and averaged over about 0.1 eV, is highest (0.51) at −0.80 eV. It stays above half of that from −2.63 to +1.03 eV, which reaches beyond those 1.5 eV. Within 1.5 eV of the Fermi level it is lowest (0.22) at +1.20 eV."]}, "run_times": {"this_property": ["Our DFT code, r²SCAN single point with density of states, 2 runs (8 atoms, 405 k-points, 2,304-point k-mesh for the density of states): 63 to 65 s each on 16 vCPUs (Intel Xeon).", "Of these, the runs added for the analysis of the shells (methods run: r²SCAN) used 17 vCPU-minutes.", "Of these, the runs added for the analysis of the Fermi level (methods run: r²SCAN) used 17 vCPU-minutes.", "A calculation may also rest on runs that weren't added for it."]}}